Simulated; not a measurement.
{"formula": "BiPtSe", "space_group": "P2_13", "property": "phonon-limited electrical resistivity", "method": {"name": "Harmonic phonons and their coupling to the electrons by linear response in r²SCAN, without spin–orbit coupling, and then the Boltzmann equation, whose result our own script scales to the converged plasma energy", "program": "dft", "known_error": "In our tests it gave 0.35 to 1.6 times the measured resistivities of 37 compounds, and typically 0.85 times."}, "notes": ["The mesh of phonons stands for a supercell 11 Å wide. The electrons' smearing of 0.4 eV, with which the phonons were calculated, can hide a weak charge-density wave. For the sums over the Fermi surface, the phonons and their coupling were interpolated onto a much denser mesh.", "The wire is a square one along an edge of the cubic cell, whose walls scatter every electron diffusely. Wires in other directions may differ: in our two tests on cubic metals, they gave up to 7% more in NiAl, and about twice as much in ReO₃.", "Spin–orbit coupling is left out, which may matter with Bi and Pt.", "In our tests on 20 superconductors, λ in r²SCAN was typically 1.5 times the value inferred from experiment."], "caution": "Some of these results are doubtful; see the notes after them.", "values": {"resistivity_300K_microohm_cm": 46, "resistivity_rise_300K_percent_per_K": 0.35, "resistivity_77K_microohm_cm": 9.0, "resistivity_of_8nm_wire_along_best_of_three_axes_300K_microohm_cm": 80, "current_weighted_mean_free_path_300K_nm": 5.6, "drude_lifetime_300K_fs": 8.9, "electronic_thermal_conductivity_by_wiedemann_franz_300K_W_per_m_K": 16, "plasma_energy_eV": 3.4, "root_mean_square_fermi_speed_1e6_m_per_s": 0.46, "states_of_both_spins_at_fermi_level_per_eV_per_atom": 0.48, "electron_phonon_coupling_lambda": 0.47, "transport_electron_phonon_coupling": 0.47, "phonon_energy_below_which_half_of_the_transport_coupling_lies_meV": 12, "phonon_energy_below_which_half_of_the_resistivity_at_77K_lies_meV": 8.9}, "structure": {"cell": {"a": 6.505}, "sites": [["Bi", "4a", 0.3716, 0.3716, 0.3716], ["Pt", "4a", 0.0104, 0.0104, 0.0104], ["Se", "4a", 0.6201, 0.6201, 0.6201]], "relaxed_in": "r²SCAN", "starting_structure": "a calculated one from the Materials Project"}, "ground_state": {"method": "r²SCAN", "program": "dft", "energy_above_hull_meV_per_atom": 0, "magnetic_order": "none"}, "notes_on_the_results": {"notes": ["In μΩ cm, the resistivity is 1207 times the transport coupling, λ_tr, over the square of the plasma energy in eV, times 0.98 for how fully 300 K excites the phonons, and times 0.99 for the rest: the current favours the states that scatter least, and the bands change within kT of the Fermi level. The rise with temperature and the value at 77 K are by Ziman's formula, which at 77 K lay 10 to 80% above the full Boltzmann equation in our tests.", "The mean free path isn't scaled to the converged plasma energy, and its convergence with the mesh for the Fermi surface wasn't checked. With an eighth of the points on the mesh for the Fermi surface, the resistivity comes out 3% lower, and the wire's differs by 1%. The full mesh's density of states is within 3% of the converged one. The phonons' own mesh wasn't refined. At q = (0.5, 0, 0) and q = (0.5, 0.5, 0.5) in the reciprocal axes of the cell that is given, where a distortion would double the primitive cell, the phonons are merely interpolated, so an instability there could be missed."]}, "run_times": {"this_property": ["r²SCAN single point, 2 runs (12 atoms): 5 s (32 k-points) and 27 s (432 k-points) on 4 vCPUs.", "r²SCAN relaxation (12 atoms, 128 k-points, 2 steps): 14 s on 4 vCPUs (Intel Xeon).", "r²SCAN DFPT electron–phonon coupling with its ground state, Boltzmann resistivity and Eliashberg equations (12 atoms, 108 k-points, 4-point q-mesh, 2,048-point fine k- and q-mesh): 29 min on 60 vCPUs (Intel Xeon).", "Together these used 29 vCPU-hours."]}}